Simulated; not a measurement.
{"formula": "Hg3O2(SO4)", "space_group": "P3_1", "property": "relaxed structure and formation energy", "method": {"name": "r²SCAN", "program": "dft", "known_error": "On layered and molecular crystals in our tests, it missed measured formation enthalpies by 0.09 eV per atom on average, and without dispersion forces made volumes 4% too large. Its competing phases and elements may have used any of our builds. Put on one zero, their energies agreed within 0.13 meV per atom in nine of ten, but about one magnetic run in fifty ended in another state."}, "notes": ["The values with spin–orbit coupling rest on a further run, with no atom moved. All the others leave it out.", "The hull is built from a list of measured and predicted phases of these elements, in the same method. Most of those were relaxed by a learned potential and then loosely by DFT, which in a few left the potential's cell as it was.", "A label such as Hg1 counts that element's sites, in the structure's order."], "values": {"formation_energy_eV_per_atom": -0.888, "energy_above_hull_meV_per_atom": 0, "cohesive_energy_eV_per_atom": 3.03, "band_gap_eV": 1.02, "gap_is_direct": false, "least_direct_gap_eV": 1.28, "density_g_per_cm3": 8.22, "volume_Å3_per_atom": 14.74, "magnetic_order": "none", "formation_energy_with_spin_orbit_eV_per_atom": -0.882, "band_gap_with_spin_orbit_eV": 0.98, "least_direct_gap_with_spin_orbit_eV": 1.25, "dimensions_of_bonding": 2, "is_polar": true, "nearest_neighbours_Å": {"S–O": 1.48, "Hg–O": 2.07}, "neighbours": {"Hg1": "5 O (2 at 2.07 to 2.08 and 3 at 2.64 to 2.69 Å, the nearest two 173° apart) [1 more O at 3.00 Å]", "Hg2": "7 O (2 at 2.10 and 5 at 2.64 to 2.82 Å, the nearest two 173° apart)", "Hg3": "6 O (2 at 2.12 to 2.13 and 4 at 2.49 to 2.82 Å, the nearest two 173° apart)", "S": "4 O (1 at 1.48 and 3 at 1.49 Å)", "O1 and O2": "1 S at 1.49 Å and 3 Hg at 2.49 to 2.81 Å", "O3 and O5": "1 S at 1.48 to 1.49 Å and 2 Hg at 2.51 to 2.69 Å", "O4 and O6": "4 Hg (3 at 2.07 to 2.13 and 1 at 2.82 Å)"}, "shortest_distances_of_other_pairs_Å": {"Hg–Hg": 3.49}, "lowest_mixture_of_other_formulas": [{"formula": "HgSO4", "space_group": "Pmn2_1", "share_of_atoms": 0.6, "formation_energy_eV_per_atom": -1.135, "structure_is_from": "the Materials Project"}, {"formula": "HgO", "space_group": "Pnma", "share_of_atoms": 0.4, "formation_energy_eV_per_atom": -0.403, "structure_is_from": "the Materials Project"}], "energy_above_that_mixture_meV_per_atom": -46}, "measured": ["Measured at an unlisted temperature: a = 7.048 Å and c = 10.019 Å (Thermochimica Acta 390, 113, 2002; COD 1531061). The relaxed volume is 2.6% larger. In the measured cell, the relaxed fractional coordinates put every atom within 0.27 Å of its measured place.", "Measured on Hg3O2SO4 (trigonal, P3121): density 8.52 g/cm³ (calculated from X-ray cell).", "Measured on Hg3O2SO4 (P3121): density 8.41 g/cm³ (pycnometer).", "Measured on Hg3O2SO4 (schuetteite, P3121): formation enthalpy -932.4 kJ/mol (298.15 K).", "Measured: volume 14.37 Å³/atom (diffraction)."], "structure": {"cell": {"a": 7.066, "c": 10.226}, "sites": [["Hg", "3a", 0, 0.2967, 0], ["Hg", "3a", 0.1908, 0.689, 0.3455], ["Hg", "3a", 0.5007, 0.3099, 0.9873], ["S", "3a", 0.0088, 0.7789, -0.0038], ["O", "3a", 0.0604, 0.266, 0.2558], ["O", "3a", 0.0762, 0.6746, 0.0982], ["O", "3a", 0.1149, 0.0124, 0.3921], ["O", "3a", 0.1509, 0.6703, 0.6203], ["O", "3a", 0.392, 0.2515, 0.2355], ["O", "3a", 0.4761, 0.3289, 0.7131]], "relaxed_in": "r²SCAN", "before_relaxation": {"source": "a measured one from the Crystallography Open Database", "space_group": "P3_1", "cell": {"a": 7.048, "c": 10.019}, "sites": [["Hg", "3a", 0, 0.2997, 0], ["Hg", "3a", 0.1868, 0.6911, 0.3424], ["Hg", "3a", 0.4958, 0.3089, 0.9757], ["S", "3a", 0.0153, 0.7877, 0.0016], ["O", "3a", 0.05, 0.2567, 0.2573], ["O", "3a", 0.1137, 0.7129, 0.1047], ["O", "3a", 0.134, 0.0224, 0.4111], ["O", "3a", 0.1497, 0.6676, 0.6274], ["O", "3a", 0.4008, 0.2871, 0.2467], ["O", "3a", 0.4821, 0.3324, 0.724]]}}, "notes_on_the_results": {"notes": ["DFT reaches this structure both by itself and after a learned potential has taken the relaxation's first steps. No distortion of lower symmetry was looked for, except any that an order of spins or orbitals brings, so the crystal may be unstable against one.", "Through its 5 O, Hg1 shares edges with 4 Hg, and corners with 3 Hg (Hg–O–Hg 101 to 117°) and 3 S. Through its 7 O, Hg2 shares edges with 7 Hg and 1 S, and corners with 2 Hg and 2 S. Through its 6 O, Hg3 shares edges with 5 Hg, and corners with 3 Hg (Hg–O–Hg 113 to 117°) and 3 S. Through its 4 O, S shares an edge with 1 Hg, and corners with 8 Hg.", "The strongest bonds, judged by their lengths, form layers, and the shortest contact between those is Hg–O at 2.62 Å.", "The formation energy is relative to solid Hg, orthorhombic S₈ and O₂ molecules.", "Another structure of this formula, one from the Materials Project in space group P3_121, lies 2 meV per atom above the crystal, which counts as a tie, and has nearly the same volume.", "The relaxed crystal is itself among the listed phases, one from the Materials Project, and the Materials Project or the COD lists a sample in its space group.", "No moments survive from a start with parallel spins.", "The band gap is indirect, from L to Γ. The least direct gap lies at Γ.", "At its size, the gap in r²SCAN is typically 20 to 40% too narrow, by our tests, and can be under half the real one."]}, "run_times": {"relaxation_and_ground_state": ["The learned potential PET-MAD, first guess at the structure, which DFT may not use (30 atoms): 17 s on 4 vCPUs (AMD EPYC).", "r²SCAN single point, 3 runs (30 atoms): from 15 s (18 k-points) to 47 s (24 k-points, spin-polarised) on 4 vCPUs (AMD EPYC), summing to 1.8 min.", "r²SCAN relaxation, 4 runs (30 atoms): from 14 s (24 k-points, 6 steps) to 19 s (24 k-points, 7 steps) on 16 vCPUs (AMD EPYC), summing to 63 s.", "r²SCAN single point with band energies, 2 runs (30 atoms, 24 k-points): 20 s (bands at 49 k-points) and 23 s (bands at 41 k-points) on 16 vCPUs (AMD EPYC).", "r²SCAN+SOC single point with band energies (30 atoms, 18 k-points, bands at 10 k-points): 29 s on 16 vCPUs (AMD EPYC).", "Together these used 44 vCPU-minutes."]}}